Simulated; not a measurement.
{"formula": "Ca3AlO", "space_group": "Pm-3m", "property": "surface energy and work function", "of": {"face": "(1 1 1)", "termination": "half a plane of O, with Ca3Al at 1.39 Å beneath it as cut"}, "method": {"name": "r²SCAN on a slab", "program": "dft", "known_error": "In our r²SCAN tests on four faces of Fe and Ni, work functions were 0.25 to 1.0 eV too low, and Fe's mean surface energy matched measurement; other magnets' are untested."}, "notes": ["The slab was started in the crystal's magnetic order, and no other was tried at the face.", "The surface stress is rough: in our test on one face of a metal, it went from 0.8 to 1.9 N/m with the mesh and the thickness.", "The cut leaves half of one plane on each side, and a face that ends in a whole plane can have very different values.", "The cut breaks 14.9 Ca–Al (3.41 Å) and 7.5 Ca–O (2.41 Å) bonds per nm², for the two new faces together.", "The slab is bare and stoichiometric. A learned potential (PET-OMat) chose its cut and starting positions, from which r²SCAN relaxed it. A reconstruction may have been missed, and no other thickness was tried.", "The remaining notes are on the crystal's structure and ground state.", "r²SCAN can give a metal moments that are too large, or that the real one lacks, and can choose the wrong order."], "caution": "The crystal's structure or ground state is in some doubt; see the notes after the results.", "values": {"surface_energy_J_per_m2": 1.06, "work_function_eV": 3.6, "tensile_surface_stress_averaged_over_directions_N_per_m": -0.7, "outer_atoms_move_out_from_slab_middle_A": {"O": -0.44}}, "structure": {"cell": {"a": 4.822}, "sites": [["Ca", "3c", 0, 0.5, 0.5], ["Al", "1a", 0, 0, 0], ["O", "1b", 0.5, 0.5, 0.5]], "relaxed_in": "r²SCAN", "starting_structure": "a calculated one, made by putting other elements into a structure from the Materials Project or the Crystallography Open Database and relaxing it with the learned potential PET-OMat", "slab": {"atoms": 40, "thickness_A": 11.1, "surface_cell": {"a": 6.82, "b": 11.81, "gamma": 90.0}}}, "ground_state": {"method": "r²SCAN", "program": "dft", "energy_above_hull_meV_per_atom": 13, "magnetic_order": "ferromagnetic", "kind_of_order_is_decided_in_this_method": false}, "notes_on_the_results": {"notes": ["Another cut of this face gives 1.08 J/m², as the mean of its two sides.", "The remaining notes are on the crystal's structure and ground state.", "The magnetic order is undecided, since a rougher run with opposed spins, which are slight within the atomic spheres, ended near or below parallel spins and wasn't followed up."]}, "run_times": {"this_property": ["The learned potential PET-OMat, first guess at the structure, which DFT may not use (5 atoms): 9 s on 4 vCPUs (AMD EPYC).", "The learned potential PET-OMat, screening and relaxations of candidate slabs, 3 runs (at most 96 atoms): from 28 s (1 face) to 1.8 min (7 faces) on 16 vCPUs (AMD EPYC), summing to 2.8 min.", "r²SCAN relaxation in a fixed cell (15 atoms, 64 k-points, spin-polarised, cell with vacuum, 4 steps): 92 s on 4 vCPUs (Intel Xeon 6975P-C).", "r²SCAN relaxation in a fixed cell, 3 runs (spin-polarised, cell with vacuum): from 37 s (20 atoms, 36 k-points, 5 steps) to 2.3 min (40 atoms, 24 k-points, 4 steps) on 16 vCPUs (AMD EPYC), summing to 4.0 min.", "r²SCAN single point, 5 runs (spin-polarised): from 26 s (5 atoms, 1,536 k-points) to 6.2 min (20 atoms, 96 k-points, cell with vacuum) on 4 vCPUs (AMD EPYC), summing to 12 min.", "r²SCAN single point, 3 runs (spin-polarised): from 28 s (20 atoms, 64 k-points, cell with vacuum) to 2.1 min (40 atoms, 40 k-points, cell with vacuum) on 16 vCPUs, summing to 3.5 min.", "Together these used 3.6 vCPU-hours.", "These runs were for 4 cuts of its faces together."]}}